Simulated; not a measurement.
{"formula": "BaSrCa2Au", "space_group": "P4/mmm", "property": "Bader charges", "method": {"name": "r²SCAN, with Bader's analysis of the density", "program": "our DFT code", "known_error": "In our tests on over 100 crystals, our DFT code's and VASP's mean charges of an element differed by 0.01 e in the median, and by about 0.3 e at most, in perchlorates, where our DFT code's match a calculation with all the electrons."}, "notes": ["A Bader charge is not an oxidation state: in a salt it's usually smaller, and in an alloy it also counts how the atoms share the space.", "Our own script averages the atoms' charges, and gives any maximum of the density on a bond between two like atoms of a non-metal or metalloid to those atoms.", "The values leave out spin–orbit coupling.", "The remaining notes are on the crystal's structure and ground state.", "r²SCAN can give a metal moments that are too large, or that the real one lacks, and can choose the wrong order."], "caution": "Some of these results are doubtful; see the notes after them.", "structure": {"cell": {"a": 5.944, "c": 6.177}, "sites": [["Ba", "1a", 0, 0, 0], ["Sr", "1c", 0.5, 0.5, 0], ["Ca", "2e", 0, 0.5, 0.5], ["Au", "1d", 0.5, 0.5, 0.5]], "relaxed_in": "r²SCAN", "starting_structure": "a calculated one from the Alexandria database"}, "values": {"mean_charges_e": null}, "ground_state": {"method": "r²SCAN", "program": "our DFT code", "energy_above_hull_meV_per_atom": 38, "magnetic_order": "ferromagnetic"}, "notes_on_the_results": {"notes": ["A run for this analysis departs from the ground state's: a moment differs by 0.24 μB. So one of the two isn't converged, or they are in different states. For that reason its figures, which follow, don't count as the crystal's values.", "Bader charges, in e, as each element's mean: Ba +0.58, Sr +1.00, Ca +0.71 and Au −3.00.", "The atoms' regions have mean volumes, in Å³, of: Ba 49.4, Sr 31.1, Ca 33.7 and Au 70.5.", "The remaining notes are on the crystal's structure and ground state.", "The moments vanish in a run with spin–orbit coupling, so the magnetic order that is given may exist only without it."]}, "run_times": {"this_property": ["Our DFT code, r²SCAN single point with Bader charges, 2 runs (5 atoms, 392 k-points, spin-polarised): 56 to 75 s each on 4 vCPUs (AMD EPYC)."]}}